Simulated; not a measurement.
{"formula": "Sr2Cu3ZnAl4", "space_group": "P-4m2", "property": "orbital make-up of the electronic states", "method": {"name": "r²SCAN, with Löwdin's projections of the states", "program": "our DFT code", "known_error": "In our tests on 61 crystals, our DFT code and VASP agreed within 0.05 eV on a centre and 1 point on a share nine times in ten, but another choice of orbitals often changes a share by 10 to 60% of itself, and typically moves a centre by 0.1 eV, or by 0.3 for an early metal's d and 0.7 for a metal's p."}, "notes": ["Our DFT code projects the states on free atoms' orbitals, made orthogonal by Löwdin's method, and our own script averages over energy, so counts and shares are approximate.", "A shell's centre is the mean energy of the middle 80% of its filled states, over all its element's atoms, and its marks are the means around their 10% and 90% points. Its count includes its share of the bonds, so a formally empty shell has one too.", "In our tests against measurement (in arXiv:1505.05245 and arXiv:2007.11150), r²SCAN put the d states of Zn and Cd 1.6 to 3.2 eV too high.", "Energies are from the Fermi level, and states are counted down to −12 eV, or −17 for Zn 3d and Al 3p. A shell may have gaps between its marks, so its centre is a mean and needn't be a level. Weight in a distant band can pull a mark far out, and the centre too.", "Densities of states are of both spins, and are converged to about 5%, except beside narrow peaks and in dips. Those at the Fermi level are averaged over about 0.1 eV, so beside a steep edge they take in its tail.", "The rest of the states lies in shells that aren't named, such as most elements' outer s, or in no orbital, as between the atoms. Most metals' empty p shells aren't projected on, so their neighbours' counts and shares take in part of that weight.", "The empty d shell of Sr is projected on for the shares, and not for the counts.", "The d shell of Sr is wide enough to take in part of the neighbours' states, so its weight at the Fermi level can be too high."], "values": {"filled_shells": {"Cu 3d": {"electrons_per_atom": 9.7, "centre_eV": -3.28, "lower_mark_eV": -3.8, "upper_mark_eV": -2.6}, "Zn 3d": {"electrons_per_atom": 9.9, "centre_eV": -7.51, "lower_mark_eV": -7.7, "upper_mark_eV": -7.3}, "Al 3p": {"electrons_per_atom": 2.7, "centre_eV": -2.3, "lower_mark_eV": -5.9, "upper_mark_eV": -0.3}}, "states_at_the_fermi_level_per_eV_per_atom": 0.46, "mean_states_per_eV_per_atom_in_ranges_from_the_fermi_level": {"−1.5 to 0 eV": 0.49, "−0.3 to 0 eV": 0.49, "0 to 0.3 eV": 0.43, "0 to 1.5 eV": 0.35}, "shares_at_the_fermi_level_percent": {"Al 3p": 53, "Sr 4d": 26, "Cu 3d": 7, "the rest": 14}, "states_at_the_fermi_level_per_eV_per_atom_of_its_element": {"Sr 4d": 0.6, "Cu 3d": 0.1, "Zn 3d": 0.016, "Al 3p": 0.61}}, "structure": {"cell": {"a": 4.31, "c": 10.488}, "sites": [["Sr", "2g", 0, 0.5, 0.2487], ["Cu", "1a", 0, 0, 0], ["Cu", "2g", 0, 0.5, 0.6263], ["Zn", "1b", 0.5, 0.5, 0], ["Al", "1c", 0.5, 0.5, 0.5], ["Al", "1d", 0, 0, 0.5], ["Al", "2g", 0, 0.5, 0.8716]], "relaxed_in": "r²SCAN", "starting_structure": "a calculated one from the Alexandria database"}, "ground_state": {"method": "r²SCAN", "program": "our DFT code", "energy_above_hull_meV_per_atom": 83, "magnetic_order": "none"}, "notes_on_the_results": {"notes": ["Within 1.5 eV of the Fermi level the density of states, per eV and atom and averaged over about 0.1 eV, is highest (0.60) at −0.55 eV. Within 1.5 eV of the Fermi level it is lowest (0.25) at the upper end of that range."]}, "run_times": {"this_property": ["Our DFT code, r²SCAN single point with density of states, 2 runs (10 atoms, 256 k-points, 1,575-point k-mesh for the density of states): 24 s each on 16 vCPUs (AMD EPYC).", "Of these, the runs added for the analysis of the shells (methods run: r²SCAN) used 6.4 vCPU-minutes.", "Of these, the runs added for the analysis of the Fermi level (methods run: r²SCAN) used 6.4 vCPU-minutes.", "A calculation may also rest on runs that weren't added for it."]}}